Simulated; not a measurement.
{"series": "Metals through graphene with a single C vacancy, at 2% biaxial tension", "what_changes": "the metal", "about": "These values are gathered from the members' own records, and the series may have further members that aren't given here. A pair of members is compared in the methods that have both. The methods disagree on it if two put it in opposite orders, each by more than any stated margin, and it's otherwise too close to tell if one is within that margin. Signs are counted likewise. A percentage is null where the mean size is within the margin. Agreement between methods doesn't show that they're right.", "quantities": [{"quantity": "the barrier for one neutral atom to pass through, from where it lands on the upper face (0 where it falls into the opening; a low one can hide a deep trap, as it leaves out the energy to get away), in eV", "methods_and_checks": ["Plane-wave PAW DFT in our DFT code, on a neutral, free-standing sheet. r²SCAN+rVV10 (in TaS₂ and NbS₂, rev-vdW-DF2) relaxed the minima and paths, which the learned potential PET-MAD-S 1.6 proposed, and the other functionals are single points at its structures. The barriers are unchecked, as we found no measured one for a metal's passage through a known opening. Against related measurements, mostly on supported sheets or bulk crystals, r²SCAN+rVV10 missed two of our marks. Taking a top under the free atom's energy plus 0.3 eV as passable, it gave 4 of 5 reported outcomes (3 of them inferred with DFT's help), but not the only one that was blocked, Au at bilayer silica. For K on graphene it gave a binding 46% (0.46 eV) stronger, and a height just over 7% lower, than those on graphite, against marks of 25% and 7%. It met our marks on 6 bond lengths in graphene's holes (1.2% off on average; 4 are EXAFS fits of N-doped carbon powders) and on adatoms' sites and magnetism (5 of 6 right, but not Co's site). The search can miss a lower path or minimum. A second one, with other random starts and twice the effort, moved 5 of 58 random cases' barriers by over 0.1 eV: one down by 0.4 eV (53%), and four up by 8 to 14%. Another learned potential led DFT to a barrier over 0.1 eV lower in 2 of 27 (by 4 to 5%), and to such a deeper minimum in 1 of 28 (by 7% of its binding). Cells about twice as large moved 10 barriers by 0.05 eV on average (1.5% of their mean, but 45% of the smallest), and their binding energies by up to 7%, though the cases that depend most on the k-mesh weren't among them. In 4 cases VASP, on the same structures, differed by up to 0.02 eV in the barrier (at most 8%) and up to 0.13 eV in the binding energy (29% of that one)."], "members": [{"member": "Li", "r²SCAN+rVV10": 2.39, "HSE06+rVV10": 2.35, "rev-vdW-DF2": 2.38, "RPBE": 2.44}, {"member": "Na", "note": "In r²SCAN+rVV10 the cell's moment is 3 μB at the upper landing and 1 at the top, so the barrier assumes that the spin changes freely on the way. At the top an electronic state lies 0.19 eV under the one that the band followed. Its energy is given, though the structure isn't that state's own saddle.", "r²SCAN+rVV10": 4.95, "HSE06+rVV10": 5.07, "rev-vdW-DF2": 4.89, "RPBE": 5.0}, {"member": "Al", "note": "In r²SCAN+rVV10 the opening holds the atom 4.9 eV more tightly than the perfect sheet does, so getting away costs more than passing.", "r²SCAN+rVV10": 0.56, "HSE06+rVV10": 0.44, "rev-vdW-DF2": 0.75, "RPBE": 0.89}, {"member": "Ti", "note": "In r²SCAN+rVV10 the opening holds the atom 6.5 eV more tightly than the perfect sheet does, so getting away costs more than passing.", "r²SCAN+rVV10": 3.51, "HSE06+rVV10": 3.49, "rev-vdW-DF2": 3.57, "RPBE": 3.53}, {"member": "Cr", "note": "In r²SCAN+rVV10 the opening holds the atom 6.0 eV more tightly than the perfect sheet does, so getting away costs more than passing.", "r²SCAN+rVV10": 2.63, "HSE06+rVV10": 2.59, "rev-vdW-DF2": 2.68, "RPBE": 2.91}, {"member": "Mn", "note": "In r²SCAN+rVV10 the opening holds the atom 5.8 eV more tightly than the perfect sheet does, so getting away costs more than passing.", "r²SCAN+rVV10": 2.12, "HSE06+rVV10": 2.12, "rev-vdW-DF2": 2.1, "RPBE": 2.28}, {"member": "Co", "note": "In r²SCAN+rVV10 the opening holds the atom 6.6 eV more tightly than the perfect sheet does, so getting away costs more than passing.", "r²SCAN+rVV10": 2.05, "HSE06+rVV10": 2.3, "rev-vdW-DF2": 1.93, "RPBE": 2.14}, {"member": "Ni", "note": "In r²SCAN+rVV10 the opening holds the atom 5.6 eV more tightly than the perfect sheet does, so getting away costs more than passing.", "r²SCAN+rVV10": 1.55, "HSE06+rVV10": 1.72, "rev-vdW-DF2": 1.53, "RPBE": 1.64}, {"member": "Cu", "note": "In r²SCAN+rVV10 the cell's moment is 3 μB at the upper landing and 1 at the top, so the barrier assumes that the spin changes freely on the way. In r²SCAN+rVV10 the opening holds the atom 3.9 eV more tightly than the perfect sheet does, so getting away costs more than passing.", "r²SCAN+rVV10": 1.11, "HSE06+rVV10": 1.27, "rev-vdW-DF2": 1.07, "RPBE": 1.22}, {"member": "Mo", "note": "In r²SCAN+rVV10 the opening holds the atom 7.1 eV more tightly than the perfect sheet does, so getting away costs more than passing.", "r²SCAN+rVV10": 3.71, "HSE06+rVV10": 3.7, "rev-vdW-DF2": 3.7, "RPBE": 3.88}, {"member": "Ru", "note": "In r²SCAN+rVV10 the opening holds the atom 7.3 eV more tightly than the perfect sheet does, so getting away costs more than passing.", "r²SCAN+rVV10": 3.07, "HSE06+rVV10": 3.09, "rev-vdW-DF2": 3.33, "RPBE": 3.56}, {"member": "Rh", "note": "In r²SCAN+rVV10 the opening holds the atom 7.0 eV more tightly than the perfect sheet does, so getting away costs more than passing.", "r²SCAN+rVV10": 2.86, "HSE06+rVV10": 2.96, "rev-vdW-DF2": 2.88, "RPBE": 3.21}, {"member": "Pd", "note": "In r²SCAN+rVV10 the opening holds the atom 4.5 eV more tightly than the perfect sheet does, so getting away costs more than passing.", "r²SCAN+rVV10": 2.56, "HSE06+rVV10": 2.66, "rev-vdW-DF2": 2.68, "RPBE": 2.92}, {"member": "Ag", "r²SCAN+rVV10": 2.39, "HSE06+rVV10": 2.39, "rev-vdW-DF2": 2.35, "RPBE": 2.63}, {"member": "In", "note": "In r²SCAN+rVV10 the cell's moment is 3 μB at the upper landing and 1 at the top, so the barrier assumes that the spin changes freely on the way.", "r²SCAN+rVV10": 2.92, "HSE06+rVV10": 2.44, "rev-vdW-DF2": 3.02, "RPBE": 3.34}, {"member": "W", "note": "In r²SCAN+rVV10 the opening holds the atom 8.2 eV more tightly than the perfect sheet does, so getting away costs more than passing.", "r²SCAN+rVV10": 3.61, "HSE06+rVV10": 3.58, "rev-vdW-DF2": 3.72, "RPBE": 3.87}, {"member": "Ir", "note": "In r²SCAN+rVV10 the opening holds the atom 8.5 eV more tightly than the perfect sheet does, so getting away costs more than passing. The program couldn't confirm that the top is a first-order saddle.", "r²SCAN+rVV10": 2.51, "HSE06+rVV10": 2.6, "rev-vdW-DF2": 2.58, "RPBE": 2.91}, {"member": "Pt", "note": "In r²SCAN+rVV10 the opening holds the atom 6.1 eV more tightly than the perfect sheet does, so getting away costs more than passing.", "r²SCAN+rVV10": 2.27, "HSE06+rVV10": 2.34, "rev-vdW-DF2": 2.47, "RPBE": 2.71}, {"member": "Au", "note": "In r²SCAN+rVV10 the opening holds the atom 2.7 eV more tightly than the perfect sheet does, so getting away costs more than passing.", "r²SCAN+rVV10": 1.97, "HSE06+rVV10": 1.88, "rev-vdW-DF2": 2.08, "RPBE": 2.27}], "agreement": {"margin": 0.1, "all methods": {"on_each_member's_sign": {"agree": 19, "disagree": 0}, "on_each_pair's_order": {"agree": 149, "disagree": 8, "too_close_to_tell": 14}}, "HSE06+rVV10 against r²SCAN+rVV10": {"on_each_member's_sign": {"agree": 19, "disagree": 0}, "on_each_pair's_order": {"agree": 151, "disagree": 3, "too_close_to_tell": 17}, "mean_difference": 0.0132, "mean_absolute_difference_as_percent_of_the_mean_size": 3.9, "mean_absolute_difference_in_changes_between_members_as_percent_of_their_mean_size": 14.1}, "rev-vdW-DF2 against r²SCAN+rVV10": {"on_each_member's_sign": {"agree": 19, "disagree": 0}, "on_each_pair's_order": {"agree": 159, "disagree": 1, "too_close_to_tell": 11}, "mean_difference": 0.0511, "mean_absolute_difference_as_percent_of_the_mean_size": 3.3, "mean_absolute_difference_in_changes_between_members_as_percent_of_their_mean_size": 10.3}, "RPBE against r²SCAN+rVV10": {"on_each_member's_sign": {"agree": 19, "disagree": 0}, "on_each_pair's_order": {"agree": 158, "disagree": 1, "too_close_to_tell": 12}, "mean_difference": 0.243, "mean_absolute_difference_as_percent_of_the_mean_size": 9.5, "mean_absolute_difference_in_changes_between_members_as_percent_of_their_mean_size": 15.8}}}, {"quantity": "the atom's binding energy in the deepest minimum that was found at the opening with the sheet's atoms in their places, from the free atom (positive where it binds), in eV", "methods_and_checks": ["Plane-wave PAW DFT in our DFT code, on a neutral, free-standing sheet. r²SCAN+rVV10 (in TaS₂ and NbS₂, rev-vdW-DF2) relaxed the minima and paths, which the learned potential PET-MAD-S 1.6 proposed, and the other functionals are single points at its structures. The barriers are unchecked, as we found no measured one for a metal's passage through a known opening. Against related measurements, mostly on supported sheets or bulk crystals, r²SCAN+rVV10 missed two of our marks. Taking a top under the free atom's energy plus 0.3 eV as passable, it gave 4 of 5 reported outcomes (3 of them inferred with DFT's help), but not the only one that was blocked, Au at bilayer silica. For K on graphene it gave a binding 46% (0.46 eV) stronger, and a height just over 7% lower, than those on graphite, against marks of 25% and 7%. It met our marks on 6 bond lengths in graphene's holes (1.2% off on average; 4 are EXAFS fits of N-doped carbon powders) and on adatoms' sites and magnetism (5 of 6 right, but not Co's site). The search can miss a lower path or minimum. A second one, with other random starts and twice the effort, moved 5 of 58 random cases' barriers by over 0.1 eV: one down by 0.4 eV (53%), and four up by 8 to 14%. Another learned potential led DFT to a barrier over 0.1 eV lower in 2 of 27 (by 4 to 5%), and to such a deeper minimum in 1 of 28 (by 7% of its binding). Cells about twice as large moved 10 barriers by 0.05 eV on average (1.5% of their mean, but 45% of the smallest), and their binding energies by up to 7%, though the cases that depend most on the k-mesh weren't among them. In 4 cases VASP, on the same structures, differed by up to 0.02 eV in the barrier (at most 8%) and up to 0.13 eV in the binding energy (29% of that one)."], "members": [{"member": "Li", "r²SCAN+rVV10": 3.05, "HSE06+rVV10": 3.17, "rev-vdW-DF2": 2.93, "RPBE": 2.65}, {"member": "Na", "note": "At the top an electronic state lies 0.19 eV under the one that the band followed. Its energy is given, though the structure isn't that state's own saddle.", "r²SCAN+rVV10": 2.27, "HSE06+rVV10": 2.34, "rev-vdW-DF2": 2.0, "RPBE": 1.71}, {"member": "Al", "r²SCAN+rVV10": 6.18, "HSE06+rVV10": 6.56, "rev-vdW-DF2": 6.01, "RPBE": 5.36}, {"member": "Ti", "r²SCAN+rVV10": 8.2, "HSE06+rVV10": 8.34, "rev-vdW-DF2": 8.77, "RPBE": 7.97}, {"member": "Cr", "r²SCAN+rVV10": 6.46, "HSE06+rVV10": 6.25, "rev-vdW-DF2": 6.91, "RPBE": 6.18}, {"member": "Mn", "r²SCAN+rVV10": 6.38, "HSE06+rVV10": 5.71, "rev-vdW-DF2": 6.8, "RPBE": 6.09}, {"member": "Co", "r²SCAN+rVV10": 7.61, "HSE06+rVV10": 6.71, "rev-vdW-DF2": 8.14, "RPBE": 7.23}, {"member": "Ni", "r²SCAN+rVV10": 7.06, "HSE06+rVV10": 6.37, "rev-vdW-DF2": 7.28, "RPBE": 6.43}, {"member": "Cu", "r²SCAN+rVV10": 4.59, "HSE06+rVV10": 4.2, "rev-vdW-DF2": 4.1, "RPBE": 3.43}, {"member": "Mo", "r²SCAN+rVV10": 7.5, "HSE06+rVV10": 7.81, "rev-vdW-DF2": 8.17, "RPBE": 7.18}, {"member": "Ru", "r²SCAN+rVV10": 8.96, "HSE06+rVV10": 8.9, "rev-vdW-DF2": 9.55, "RPBE": 8.51}, {"member": "Rh", "r²SCAN+rVV10": 8.59, "HSE06+rVV10": 8.53, "rev-vdW-DF2": 8.96, "RPBE": 7.94}, {"member": "Pd", "r²SCAN+rVV10": 6.12, "HSE06+rVV10": 5.78, "rev-vdW-DF2": 5.98, "RPBE": 5.03}, {"member": "Ag", "r²SCAN+rVV10": 2.45, "HSE06+rVV10": 2.32, "rev-vdW-DF2": 2.31, "RPBE": 1.55}, {"member": "In", "r²SCAN+rVV10": 2.91, "HSE06+rVV10": 3.04, "rev-vdW-DF2": 2.77, "RPBE": 2.13}, {"member": "W", "r²SCAN+rVV10": 8.92, "HSE06+rVV10": 9.21, "rev-vdW-DF2": 9.42, "RPBE": 8.35}, {"member": "Ir", "note": "The program couldn't confirm that the top is a first-order saddle.", "r²SCAN+rVV10": 9.84, "HSE06+rVV10": 9.98, "rev-vdW-DF2": 10.05, "RPBE": 8.99}, {"member": "Pt", "r²SCAN+rVV10": 8.02, "HSE06+rVV10": 7.99, "rev-vdW-DF2": 8.02, "RPBE": 6.99}, {"member": "Au", "r²SCAN+rVV10": 3.22, "HSE06+rVV10": 3.13, "rev-vdW-DF2": 3.12, "RPBE": 2.21}], "agreement": {"margin": 0.1, "all methods": {"on_each_member's_sign": {"agree": 19, "disagree": 0}, "on_each_pair's_order": {"agree": 157, "disagree": 9, "too_close_to_tell": 5}}, "HSE06+rVV10 against r²SCAN+rVV10": {"on_each_member's_sign": {"agree": 19, "disagree": 0}, "on_each_pair's_order": {"agree": 160, "disagree": 4, "too_close_to_tell": 7}, "mean_difference": -0.105, "mean_absolute_difference_as_percent_of_the_mean_size": 4.4, "mean_absolute_difference_in_changes_between_members_as_percent_of_their_mean_size": 14.2}, "rev-vdW-DF2 against r²SCAN+rVV10": {"on_each_member's_sign": {"agree": 19, "disagree": 0}, "on_each_pair's_order": {"agree": 165, "disagree": 2, "too_close_to_tell": 4}, "mean_difference": 0.156, "mean_absolute_difference_as_percent_of_the_mean_size": 5.2, "mean_absolute_difference_in_changes_between_members_as_percent_of_their_mean_size": 14.4}, "RPBE against r²SCAN+rVV10": {"on_each_member's_sign": {"agree": 19, "disagree": 0}, "on_each_pair's_order": {"agree": 161, "disagree": 4, "too_close_to_tell": 6}, "mean_difference": -0.653, "mean_absolute_difference_as_percent_of_the_mean_size": 10.5, "mean_absolute_difference_in_changes_between_members_as_percent_of_their_mean_size": 12.5}}}]}